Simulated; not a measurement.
{"formula": "CeNiGa6", "space_group": "P4/mmm", "property": "surface energy and work function", "of": {"face": "(1 0 0)", "terminations": ["4 Ga, with CeNiGa2 at 2.13 Å beneath it as cut", "CeNiGa2, with 4 Ga at 2.13 Å beneath it as cut"]}, "method": {"name": "r²SCAN on a slab", "program": "dft", "known_error": "In our r²SCAN tests on four faces of Fe and Ni, work functions were 0.25 to 1.0 eV too low, and Fe's mean surface energy matched measurement; other magnets' are untested."}, "notes": ["The slab was started in the crystal's magnetic order, and no other was tried at the face.", "Its f electrons can settle in other orbitals than the crystal's, which isn't checked directly. In our tests that moved a metal's surface energy by about 0.1 J/m², and made an oxide's far too high.", "The surface stress is rough: in our test on one face of a metal, it went from 0.8 to 1.9 N/m with the mesh and the thickness.", "The moments are sizes, for each element's outermost atoms, however deep those lie. Each is within a sphere whose radius is about 0.4 of its atom's shortest bond, so a change in that bond at the face changes the value by that alone.", "The cut breaks 18.0 Ce–Ga (3.24 to 3.38 Å), 18.0 Ga–Ga (2.57 to 3.01 Å) and 6.0 Ni–Ga (2.48 Å) bonds per nm², for the two new faces together.", "The slab's two sides differ, so its energy and stress are their means, and any pair of numbers is in the order of the terminations.", "The slab is bare and stoichiometric. A learned potential (PET-OMat) chose its cut and starting positions, from which r²SCAN relaxed it, with its middle held. A reconstruction may have been missed, and no other thickness was tried.", "The remaining notes are on the crystal's structure and ground state.", "r²SCAN leaves the 4f electron of trivalent Ce at the Fermi level, which can make an insulator a metal. A partly filled 4f shell has several states in r²SCAN, and a calculation can end in one that is up to 0.1 eV per atom above the lowest.", "r²SCAN can give a metal moments that are too large, or that the real one lacks, and can choose the wrong order."], "caution": "Some of these results are doubtful; see the notes after them.", "structure": {"cell": {"a": 4.253, "c": 7.821}, "sites": [["Ce", "1a", 0, 0, 0], ["Ni", "1b", 0, 0, 0.5], ["Ga", "2h", 0.5, 0.5, 0.1527], ["Ga", "4i", 0, 0.5, 0.3362]], "relaxed_in": "r²SCAN", "starting_structure": "a calculated one from the Materials Project", "slab": {"atoms": 48, "thickness_A": 12.8, "surface_cell": {"a": 7.82, "b": 8.51, "gamma": 90.0}}}, "values": {"mean_surface_energy_J_per_m2": 1.06, "work_function_eV": [4.7, 3.86], "mean_tensile_surface_stress_averaged_over_directions_N_per_m": 2.2, "outer_atoms_move_out_from_slab_middle_A": [{"Ga": {"least": 0.0, "greatest": 0.15}}, {"Ce": -0.1, "Ni": -0.07, "Ga": 0.17}], "moment_within_spheres_of_topmost_atoms_μB": [{"Ce": 0.93}, {"Ce": 1.06}], "their_moment_within_spheres_in_the_crystal_μB": [{"Ce": 0.98}, {"Ce": 0.98}]}, "ground_state": {"method": "r²SCAN", "program": "dft", "energy_above_hull_meV_per_atom": 0, "magnetic_order": "antiferromagnetic", "kind_of_order_is_decided_in_this_method": false}, "notes_on_the_results": {"notes": ["Those differ slightly, which adds to the error of any difference between the runs, and can by itself fail a check.", "The remaining notes are on the crystal's structure and ground state.", "The magnetic order is undecided, since the states that were compared may fill their orbitals differently."]}, "run_times": {"this_property": ["The learned potential PET-OMat, first guess at the structure, which DFT may not use (16 atoms): 11 s on 4 vCPUs (AMD EPYC).", "The learned potential PET-OMat, screening and relaxations of candidate slabs, 3 runs (at most 96 atoms): from 48 s (1 face) to 7.7 min (12 faces) on 16 vCPUs, summing to 10 min.", "r²SCAN relaxation in a fixed cell, 3 runs (spin-polarised, cell with vacuum): from 40 min (64 atoms, 25 k-points, 5 steps) to 70 min (48 atoms, 25 k-points, 7 steps) on 16 vCPUs (Intel Xeon), summing to 2.8 h.", "r²SCAN single point, with its SCF unconverged (64 atoms, 35 k-points, spin-polarised, cell with vacuum): 1.8 h on 16 vCPUs (AMD EPYC).", "r²SCAN single point (64 atoms, 35 k-points, spin-polarised, cell with vacuum): 10 min on one H100 GPU.", "r²SCAN single point (64 atoms, 49 k-points, spin-polarised, cell with vacuum): 26 min on 32 vCPUs (Intel Xeon).", "r²SCAN single point, 3 runs (spin-polarised): from 4.0 min (32 atoms, 441 k-points) to 97 min (48 atoms, 49 k-points, cell with vacuum) on 16 vCPUs (Intel Xeon), summing to 1.8 h.", "r²SCAN single point (16 atoms, 805 k-points, spin-polarised): 11 s on one H100 GPU.", "Together these used 120 vCPU-hours and 11 min of an H100.", "These runs were for 3 cuts of its faces together."]}}